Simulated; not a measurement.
{"material": "amorphous Ta₀.₈Sn₀.₂O₂.₄ on monolayer WSe₂", "family": "amorphous insulators on monolayer channels", "design": {"channel": "WSe2", "host": "Ta", "guest": "Sn", "share": 0.2, "nitrogen": 0}, "what": "one periodic stack of amorphous Ta₀.₈Sn₀.₂O₂.₄ and monolayer WSe₂, with two interfaces", "formula": "Sn7Ta28W12H8O88Se24", "method": "A stack is periodic, with one perfect trigonal prismatic sheet of 12 formula units between the two faces of a film of the insulator. The film was melted and quenched alone by the learned potential PET-MAD, with every mass set to 25 u, and four hydrogens on each face, which extra anions balance (two H₂O in an oxide). Restraints kept it within 21 Å, the anions apart, and each hydrogen on an anion near its face. That potential, with D3's dispersion, laid the sheet on the film and set the stack's height. Then r²SCAN+rVV10 relaxed its atoms for up to about eight steps at Γ, and r²SCAN at one other k-point lined up the sheet and the film's middle by the potentials at their atoms. The insulator's edges are medians over 6 cells of the glass alone, which PET-MAD quenched and r²SCAN relaxed. They are from PBE0 with 1/ε∞ of exact exchange, in one snapshot of PET-MAD's zero-point and 300 K vibrations. The sheet is cut from the 2H crystal, as r²SCAN+rVV10 relaxes that. Its edges are the free sheet's in HSE06, each moved as spin–orbit coupling moves r²SCAN's. The code is our DFT code, but for the crystal, the spin–orbit shifts and the glass's ε∞, which are VASP's.", "check_against_measurements": {"summary": "This method failed its check, against 20 barriers for holes by photoemission on MoS₂ and WS₂ of one or more layers. A change of insulator was 1.31 eV off (root mean square), where 0.5 was allowed and predicting no change gives 1.28. The values were 1.0 eV off, and the worst, one each of TiO₂ and ZnO, 2.5 eV. Three changes of channel on silica were 0.95 eV off, against 0.57. Six conduction edges by internal photoemission were from 0.4 eV too low to 1.4 eV too high. These figures are from before hydrogen was tethered to the anions in the melt. The channel's gap, which the barrier for electrons subtracts, is unchecked, as are the density, the permittivity and the bonds.", "properties": {}}, "caveats": ["The barriers rest on the dipoles of the film's faces, which the potential and the assumed amount of hydrogen set, and the standard errors leave that out. The potential feels no long-range field, and nothing keeps a film unpolarised. So a stack's barriers are for the film's middle, between faces whose own can differ by 2 eV. An insulator that is grown on a sheet may meet it quite differently, and its screening of the sheet's gap isn't included.", "A stack has a gap if r²SCAN gives it over 0.3 eV at its one k-point. The others are averaged in, and the mean is unsound if they are the majority.", "By our own rule, a cell is partly crystallised if its cations' strongest Bragg peak is over half a perfect crystal's. Glassy ones have 0.15 to 0.4 of it, and some lie between.", "The hybrid's gaps of these glasses can miss those of real films by about 2 eV either way. Silica's is 9.9 eV against a measured 8.9 (Afanas'ev and Stesmans, 2000).", "The quick quench leaves defects in some films, such as molecules of water, or silicon with under four anions."], "this_stack": {"electron_barrier_ev": 0.288, "hole_barrier_ev": 3.474, "r2scan_gap_at_one_k_point_ev": 1.784}, "mean_of_all_stacks": {"electron_barrier_ev": 0.454, "hole_barrier_ev": 3.307, "percent_with_a_gap": 93.75}, "partly_crystallised": false, "strongest_bragg_peak_of_the_cations": 0.275, "closest_pair_across_without_hydrogen": {"atoms": "Se–O", "angstrom": 2.97}, "hydrogens_on_no_anion": 0, "oxygens_with_two_or_more_hydrogens": 0, "quench_ps": 14.1, "structure_from_learned_potential": {"lattice_angstrom": [[11.424, 0.0, 0.0], [-5.712, 9.894, 0.0], [0.0, 0.0, 27.539]], "sites_fractional": [["W", 0.1649, 0.6474, 0.059], ["Se", 0.8322, 0.3124, 0.9992], ["Se", 0.8322, 0.3142, 0.1191], ["W", 0.3313, 0.9803, 0.0597], ["Se", 0.9989, 0.6479, 0.9984], ["Se", 0.9982, 0.6461, 0.1195], ["W", 0.1661, 0.1473, 0.0605], ["Se", 0.8329, 0.8146, 0.999], ["Se", 0.8312, 0.8117, 0.1199], ["W", 0.3312, 0.4801, 0.0592], ["Se", 0.0002, 0.1454, 0.0004], ["Se", 0.999, 0.1479, 0.1207], ["W", 0.498, 0.8133, 0.0594], ["Se", 0.1651, 0.48, 0.9986], ["Se", 0.1651, 0.4814, 0.1195], ["W", 0.497, 0.3131, 0.0589], ["Se", 0.1655, 0.9813, 0.9995], ["Se", 0.1651, 0.9796, 0.1205], ["W", 0.6647, 0.6475, 0.0586], ["Se", 0.3304, 0.3129, 0.9989], ["Se", 0.3329, 0.3152, 0.1201], ["W", 0.8326, 0.9798, 0.0603], ["Se", 0.4978, 0.6471, 0.9987], ["Se", 0.4984, 0.6467, 0.1195], ["W", 0.6644, 0.1457, 0.0593], ["Se", 0.3322, 0.8144, 0.9988], ["Se", 0.331, 0.813, 0.1198], ["W", 0.8326, 0.4814, 0.0588], ["Se", 0.4977, 0.146, 0.9992], ["Se", 0.499, 0.148, 0.1196], ["W", 0.999, 0.8136, 0.0596], ["Se", 0.6652, 0.4801, 0.9986], ["Se", 0.6641, 0.4807, 0.1178], ["W", 0.0001, 0.3136, 0.0594], ["Se", 0.6662, 0.9791, 0.9998], ["Se", 0.6646, 0.9801, 0.12], ["O", 0.858, 0.395, 0.4781], ["O", 0.4777, 0.1529, 0.3183], ["O", 0.2051, 0.9255, 0.3324], ["Ta", 0.2372, 0.3423, 0.293], ["O", 0.5796, 0.092, 0.499], ["O", 0.038, 0.1435, 0.5212], ["Ta", 0.1287, 0.3097, 0.5581], ["Sn", 0.8738, 0.4997, 0.2683], ["Sn", 0.1163, 0.7203, 0.6339], ["O", 0.419, 0.013, 0.4099], ["O", 0.0348, 0.6349, 0.5093], ["Ta", 0.5668, 0.8515, 0.7072], ["O", 0.6536, 0.794, 0.3312], ["O", 0.8584, 0.4184, 0.7449], ["O", 0.3566, 0.5463, 0.3168], ["Ta", 0.2389, 0.7201, 0.5086], ["O", 0.4591, 0.6753, 0.687], ["Ta", 0.1319, 0.1221, 0.745], ["Ta", 0.0033, 0.8055, 0.3437], ["O", 0.2938, 0.8952, 0.4953], ["O", 0.5568, 0.5546, 0.4794], ["O", 0.5667, 0.7901, 0.8801], ["O", 0.5842, 0.2824, 0.4527], ["O", 0.4224, 0.3786, 0.2716], ["O", 0.8093, 0.2565, 0.819], ["O", 0.609, 0.8572, 0.7736], ["O", 0.9581, 0.2171, 0.899], ["O", 0.2483, 0.9635, 0.8783], ["O", 0.0713, 0.2173, 0.6228], ["O", 0.4196, 0.1491, 0.5467], ["Ta", 0.9061, 0.1389, 0.6542], ["O", 0.2026, 0.8814, 0.682], ["O", 0.8658, 0.3274, 0.2923], ["O", 0.9795, 0.6541, 0.6935], ["O", 0.0926, 0.3121, 0.3377], ["O", 0.2505, 0.8936, 0.7733], ["O", 0.9722, 0.4374, 0.3879], ["Ta", 0.5088, 0.338, 0.3203], ["Ta", 0.3763, 0.046, 0.6994], ["O", 0.0085, 0.0849, 0.4176], ["O", 0.9217, 0.8666, 0.4998], ["O", 0.5454, 0.4439, 0.3762], ["Ta", 0.3814, 0.9819, 0.3465], ["O", 0.8405, 0.1528, 0.4799], ["O", 0.0646, 0.7239, 0.3923], ["O", 0.7191, 0.9491, 0.6695], ["Ta", 0.6743, 0.8967, 0.5784], ["Ta", 0.9092, 0.273, 0.3478], ["O", 0.788, 0.472, 0.2043], ["O", 0.8279, 0.57, 0.4327], ["O", 0.7637, 0.9335, 0.4232], ["O", 0.7793, 0.8032, 0.5928], ["Sn", 0.6354, 0.4735, 0.4401], ["O", 0.9641, 0.5283, 0.6154], ["O", 0.7468, 0.2035, 0.3927], ["O", 0.4553, 0.1284, 0.7576], ["O", 0.2788, 0.3921, 0.519], ["O", 0.4526, 0.679, 0.4104], ["O", 0.4805, 0.1334, 0.6446], ["O", 0.0197, 0.9129, 0.7489], ["O", 0.7149, 0.9069, 0.5147], ["O", 0.2069, 0.3737, 0.8699], ["O", 0.4273, 0.4539, 0.8024], ["O", 0.6993, 0.4108, 0.664], ["O", 0.8852, 0.4441, 0.8828], ["O", 0.2171, 0.6465, 0.6709], ["O", 0.8252, 0.0719, 0.5931], ["Ta", 0.2335, 0.4445, 0.8117], ["O", 0.1974, 0.422, 0.2379], ["O", 0.8408, 0.0863, 0.3345], ["O", 0.0295, 0.3915, 0.5469], ["O", 0.9945, 0.6624, 0.7949], ["O", 0.1363, 0.1739, 0.262], ["O", 0.7277, 0.2916, 0.5701], ["O", 0.182, 0.6167, 0.449], ["O", 0.6487, 0.131, 0.9057], ["O", 0.0733, 0.4653, 0.8078], ["Ta", 0.5574, 0.1434, 0.5797], ["O", 0.5605, 0.9834, 0.5865], ["O", 0.9162, 0.6773, 0.2973], ["Ta", 0.3384, 0.6323, 0.6273], ["Ta", 0.895, 0.018, 0.4778], ["Ta", 0.3464, 0.0518, 0.821], ["O", 0.2137, 0.0988, 0.8031], ["Ta", 0.8604, 0.4442, 0.6771], ["Sn", 0.8953, 0.4631, 0.5479], ["Ta", 0.0776, 0.7911, 0.7449], ["O", 0.3809, 0.6834, 0.508], ["O", 0.4188, 0.8419, 0.3295], ["Ta", 0.4667, 0.7078, 0.3463], ["Sn", 0.379, 0.5386, 0.468], ["O", 0.8622, 0.7834, 0.3842], ["Ta", 0.8236, 0.2585, 0.884], ["O", 0.2715, 0.1339, 0.4518], ["O", 0.6821, 0.4169, 0.2975], ["O", 0.7965, 0.5728, 0.5465], ["O", 0.4616, 0.9296, 0.7013], ["O", 0.4648, 0.2318, 0.8493], ["Ta", 0.9972, 0.5712, 0.4328], ["Ta", 0.4894, 0.814, 0.829], ["O", 0.2951, 0.2485, 0.3455], ["Sn", 0.4066, 0.0946, 0.476], ["Ta", 0.5454, 0.4177, 0.836], ["Ta", 0.8858, 0.7583, 0.5553], ["Ta", 0.7286, 0.2168, 0.4592], ["O", 0.4585, 0.9608, 0.8392], ["Sn", 0.2043, 0.222, 0.4101], ["O", 0.3422, 0.6449, 0.8146], ["O", 0.2605, 0.4593, 0.6084], ["Ta", 0.9062, 0.4703, 0.8091], ["O", 0.5089, 0.7362, 0.596], ["O", 0.1715, 0.2969, 0.7655], ["O", 0.2557, 0.4084, 0.4203], ["O", 0.2448, 0.7091, 0.582], ["O", 0.0666, 0.585, 0.2518], ["Ta", 0.8228, 0.9232, 0.3616], ["O", 0.2598, 0.1329, 0.7019], ["O", 0.5717, 0.5211, 0.8924], ["O", 0.9864, 0.9585, 0.3226], ["O", 0.7171, 0.4663, 0.814], ["O", 0.868, 0.2759, 0.6663], ["O", 0.9727, 0.0952, 0.7111], ["O", 0.0414, 0.8085, 0.5914], ["H", 0.0833, 0.0891, 0.2801], ["H", 0.1017, 0.5236, 0.249], ["H", 0.1451, 0.3621, 0.2119], ["H", 0.6929, 0.4335, 0.2106], ["H", 0.2686, 0.9102, 0.9], ["H", 0.5712, 0.0688, 0.8858], ["H", 0.568, 0.6044, 0.8932], ["H", 0.0565, 0.2712, 0.8907]]}, "structure_after_r2scan": {"lattice_angstrom": [[11.424, 0.0, 0.0], [-5.712, 9.894, 0.0], [0.0, 0.0, 27.539]], "sites_fractional": [["W", 0.1634, 0.6051, 0.0535], ["Se", 0.8319, 0.2728, 0.994], ["Se", 0.8304, 0.2722, 0.1138], ["W", 0.33, 0.9382, 0.0539], ["Se", 0.9978, 0.6066, 0.9928], ["Se", 0.998, 0.6054, 0.1144], ["W", 0.1638, 0.1051, 0.0541], ["Se", 0.8305, 0.7722, 0.9928], ["Se", 0.8291, 0.7701, 0.1144], ["W", 0.3303, 0.4381, 0.0533], ["Se", 0.9972, 0.1032, 0.9936], ["Se", 0.9969, 0.1045, 0.1148], ["W", 0.4972, 0.7723, 0.0535], ["Se", 0.1635, 0.4381, 0.9928], ["Se", 0.1638, 0.438, 0.1141], ["W", 0.4957, 0.2707, 0.0531], ["Se", 0.1632, 0.9382, 0.9935], ["Se", 0.1633, 0.938, 0.1147], ["W", 0.6631, 0.6049, 0.053], ["Se", 0.3294, 0.271, 0.9924], ["Se", 0.3307, 0.2723, 0.1143], ["W", 0.83, 0.938, 0.054], ["Se", 0.4963, 0.6057, 0.9928], ["Se", 0.4969, 0.6051, 0.1139], ["W", 0.6625, 0.1041, 0.0534], ["Se", 0.33, 0.772, 0.9928], ["Se", 0.3302, 0.7713, 0.1143], ["W", 0.8315, 0.4405, 0.0536], ["Se", 0.4952, 0.1036, 0.9929], ["Se", 0.4969, 0.1053, 0.1143], ["W", 0.9967, 0.7713, 0.0539], ["Se", 0.6639, 0.4376, 0.9927], ["Se", 0.6618, 0.4376, 0.1129], ["W", 0.9982, 0.2708, 0.0537], ["Se", 0.6642, 0.9384, 0.9928], ["Se", 0.6631, 0.9386, 0.1144], ["O", 0.8518, 0.404, 0.4806], ["O", 0.4732, 0.1652, 0.3197], ["O", 0.2, 0.9344, 0.3354], ["Ta", 0.2366, 0.3569, 0.2949], ["O", 0.5676, 0.1059, 0.4995], ["O", 0.0297, 0.1596, 0.5207], ["Ta", 0.1184, 0.3201, 0.56], ["Sn", 0.8753, 0.5135, 0.2716], ["Sn", 0.0962, 0.7291, 0.6354], ["O", 0.4111, 0.0261, 0.4117], ["O", 0.0299, 0.6463, 0.5125], ["Ta", 0.5531, 0.8421, 0.6965], ["O", 0.6527, 0.8017, 0.3363], ["O", 0.8913, 0.4368, 0.7469], ["O", 0.3547, 0.5573, 0.322], ["Ta", 0.236, 0.7333, 0.5152], ["O", 0.4143, 0.6549, 0.6979], ["Ta", 0.1386, 0.1351, 0.7468], ["Ta", 0.0007, 0.8143, 0.3486], ["O", 0.2869, 0.9053, 0.4983], ["O", 0.5474, 0.567, 0.4791], ["O", 0.6104, 0.8288, 0.8695], ["O", 0.576, 0.2981, 0.4542], ["O", 0.417, 0.3914, 0.2727], ["O", 0.8341, 0.2721, 0.8191], ["O", 0.6106, 0.8604, 0.7615], ["O", 0.982, 0.2226, 0.8953], ["O", 0.2593, 0.9699, 0.8738], ["O", 0.0678, 0.2195, 0.6227], ["O", 0.4073, 0.1634, 0.5465], ["Ta", 0.9049, 0.1468, 0.6566], ["O", 0.1953, 0.8866, 0.681], ["O", 0.8672, 0.3405, 0.2966], ["O", 0.9668, 0.6677, 0.6961], ["O", 0.0916, 0.3152, 0.3438], ["O", 0.2632, 0.9164, 0.7667], ["O", 0.9754, 0.4448, 0.3934], ["Ta", 0.5079, 0.3509, 0.3203], ["Ta", 0.3737, 0.0498, 0.7006], ["O", 0.9964, 0.0952, 0.4188], ["O", 0.91, 0.8782, 0.5019], ["O", 0.5556, 0.4621, 0.3752], ["Ta", 0.3777, 0.9938, 0.3479], ["O", 0.8254, 0.1613, 0.4807], ["O", 0.0686, 0.7335, 0.3968], ["O", 0.7241, 0.9593, 0.6658], ["Ta", 0.6707, 0.9181, 0.584], ["Ta", 0.9084, 0.2833, 0.3514], ["O", 0.8215, 0.4982, 0.2038], ["O", 0.8265, 0.5766, 0.4328], ["O", 0.752, 0.9389, 0.4265], ["O", 0.7541, 0.799, 0.5925], ["Sn", 0.6332, 0.4907, 0.4413], ["O", 0.9438, 0.5402, 0.6167], ["O", 0.7398, 0.2198, 0.3933], ["O", 0.467, 0.1438, 0.7551], ["O", 0.2695, 0.4102, 0.522], ["O", 0.4448, 0.6968, 0.4144], ["O", 0.4708, 0.1377, 0.6439], ["O", 0.0235, 0.9255, 0.7536], ["O", 0.7072, 0.9216, 0.5195], ["O", 0.234, 0.3868, 0.8685], ["O", 0.453, 0.4709, 0.801], ["O", 0.6932, 0.4065, 0.6767], ["O", 0.9055, 0.4508, 0.8846], ["O", 0.1747, 0.6292, 0.6736], ["O", 0.8235, 0.0894, 0.5923], ["Ta", 0.2588, 0.4618, 0.8114], ["O", 0.1915, 0.4428, 0.244], ["O", 0.8348, 0.0955, 0.3388], ["O", 0.0178, 0.4018, 0.5519], ["O", 0.0165, 0.678, 0.7978], ["O", 0.134, 0.1873, 0.2654], ["O", 0.7149, 0.305, 0.5724], ["O", 0.1808, 0.6182, 0.4576], ["O", 0.6682, 0.1324, 0.9015], ["O", 0.0978, 0.4829, 0.8106], ["Ta", 0.5448, 0.1547, 0.579], ["O", 0.5519, 0.9961, 0.5836], ["O", 0.9016, 0.6806, 0.3056], ["Ta", 0.3146, 0.6331, 0.6372], ["Ta", 0.8813, 0.028, 0.4802], ["Ta", 0.3637, 0.0683, 0.8198], ["O", 0.23, 0.1171, 0.8022], ["Ta", 0.861, 0.4527, 0.6813], ["Sn", 0.8831, 0.4728, 0.5494], ["Ta", 0.0795, 0.8031, 0.7465], ["O", 0.3821, 0.7001, 0.5166], ["O", 0.4202, 0.8566, 0.332], ["Ta", 0.4646, 0.7209, 0.3499], ["Sn", 0.369, 0.5566, 0.471], ["O", 0.87, 0.8031, 0.3923], ["Ta", 0.846, 0.2646, 0.8847], ["O", 0.259, 0.1455, 0.4522], ["O", 0.6768, 0.4231, 0.2937], ["O", 0.7814, 0.5789, 0.5427], ["O", 0.4565, 0.9297, 0.6968], ["O", 0.4821, 0.2437, 0.8484], ["Ta", 0.9981, 0.5809, 0.4366], ["Ta", 0.5136, 0.8342, 0.8218], ["O", 0.2978, 0.267, 0.3481], ["Sn", 0.3939, 0.1061, 0.4764], ["Ta", 0.5678, 0.4313, 0.8349], ["Ta", 0.8672, 0.7632, 0.5554], ["Ta", 0.7174, 0.23, 0.4597], ["O", 0.4748, 0.9772, 0.8317], ["Sn", 0.1924, 0.2346, 0.4095], ["O", 0.3656, 0.6603, 0.8163], ["O", 0.2519, 0.4685, 0.6118], ["Ta", 0.9296, 0.4836, 0.8125], ["O", 0.5044, 0.7746, 0.6209], ["O", 0.1894, 0.3149, 0.764], ["O", 0.2531, 0.4209, 0.4236], ["O", 0.2357, 0.7253, 0.5882], ["O", 0.0738, 0.6076, 0.2703], ["Ta", 0.8215, 0.9344, 0.3657], ["O", 0.2598, 0.1395, 0.7021], ["O", 0.5972, 0.5303, 0.892], ["O", 0.9804, 0.964, 0.325], ["O", 0.74, 0.4778, 0.8139], ["O", 0.8717, 0.2871, 0.6668], ["O", 0.9763, 0.1096, 0.713], ["O", 0.0209, 0.8159, 0.5927], ["H", 0.0773, 0.1012, 0.2823], ["H", 0.1111, 0.5513, 0.2603], ["H", 0.1504, 0.4031, 0.2133], ["H", 0.7242, 0.4554, 0.2028], ["H", 0.2531, 0.9018, 0.8958], ["H", 0.5926, 0.0794, 0.8797], ["H", 0.5822, 0.6057, 0.8974], ["H", 0.0805, 0.2785, 0.888]]}, "definitions": "The barrier for holes is the channel's valence edge less the insulator's, and that for electrons is the insulator's conduction edge less the channel's. By our own rule, the glass's valence edge passes over one filled level for every 20 anions, which in oxides usually puts it 0.2 to 0.7 eV under the highest, and with nitrogen can put it further. Its conduction edge passes over up to as many empty levels that are spread over fewer than ten atoms.", "run_times": ["r²SCAN and HSE06 on the channel in our DFT code, 2 runs (3 to 12 atoms): 24 to 45 s each on 16 vCPUs (AMD EPYC, Intel Xeon).", "melt, quench and vibrations of the glass with PET-MAD, 6 runs (102 atoms): 1,442 to 3,278 s each on 4 vCPUs (AMD EPYC, Intel Xeon).", "r²SCAN relaxation of the glass in our DFT code, 6 runs (102 atoms): 139 to 567 s each on 16 vCPUs (AMD EPYC).", "levels of the glass in our DFT code, once with HSE06 and twice with dielectric-dependent PBE0, 6 runs (102 atoms): 255 to 603 s each on 16 vCPUs (AMD EPYC).", "melt and quench of the film with PET-MAD, 16 runs (131 atoms): 1,231 to 3,398 s each on 4 vCPUs (AMD EPYC, Intel Xeon).", "relaxation of the sheet on the film with PET-MAD and D3, 16 runs (167 atoms): 422 to 732 s each on 4 vCPUs (AMD EPYC).", "r²SCAN+rVV10 relaxation of the stack in our DFT code, 16 runs (167 atoms): 86 to 180 s each on 16 vCPUs (AMD EPYC, Intel Xeon)."]}